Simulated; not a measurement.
{"formula": "Ba2Sr3Ag4", "space_group": "P2_1/c", "property": "orbital make-up of the electronic states", "method": {"name": "r²SCAN, with Löwdin's projections of the states", "program": "our DFT code", "known_error": "In our tests on 61 crystals, our DFT code and VASP agreed within 0.05 eV on a centre and 1 point on a share nine times in ten, but another choice of orbitals often changes a share by 10 to 60% of itself, and typically moves a centre by 0.1 eV, or by 0.3 for an early metal's d and 0.7 for a metal's p."}, "notes": ["Our DFT code projects the states on free atoms' orbitals, made orthogonal by Löwdin's method, and our own script averages over energy, so counts and shares are approximate.", "A shell's centre is the mean energy of the middle 80% of its filled states, over all its element's atoms, and its marks are the means around their 10% and 90% points. Its count includes its share of the bonds, so a formally empty shell has one too.", "Energies are from the Fermi level, and states are counted down to −12 eV, or −17 for Ba 5p. A shell may have gaps between its marks, so its centre is a mean and needn't be a level. Weight in a distant band can pull a mark far out, and the centre too.", "Densities of states are of both spins, and are converged to about 5%, except beside narrow peaks and in dips. Those at the Fermi level are averaged over about 0.1 eV, so beside a steep edge they take in its tail.", "The rest of the states lies in shells that aren't named, such as most elements' outer s, or in no orbital, as between the atoms. Most metals' empty p shells aren't projected on, so their neighbours' counts and shares take in part of that weight.", "The empty d shells of Ba and Sr are projected on for the shares, and not for the counts.", "The d shells of Ba and Sr are wide enough to take in part of the neighbours' states, so their weight at the Fermi level can be too high.", "These states are calculated without spin–orbit coupling, which would split Ba 5p."], "values": {"filled_shells": {"Ba 5p": {"electrons_per_atom": 6.0, "centre_eV": -14.54, "lower_mark_eV": -14.6, "upper_mark_eV": -14.5}, "Ag 4d": {"electrons_per_atom": 9.9, "centre_eV": -5.0, "lower_mark_eV": -5.4, "upper_mark_eV": -4.6}}, "states_at_the_fermi_level_per_eV_per_atom": 0.64, "mean_states_per_eV_per_atom_in_ranges_from_the_fermi_level": {"−1.5 to 0 eV": 0.44, "−0.3 to 0 eV": 0.58, "0 to 0.3 eV": 0.76, "0 to 1.5 eV": 1.12}, "shares_at_the_fermi_level_percent": {"Sr 4d": 32, "Ba 5d": 31, "Ag 4d": 2, "the rest": 36}, "states_at_the_fermi_level_per_eV_per_atom_of_its_element": {"Ba 5d": 0.89, "Sr 4d": 0.61, "Ag 4d": 0.024}}, "structure": {"cell": {"a": 8.76, "b": 8.764, "c": 8.733, "beta": 107.37}, "sites": [["Ba", "4e", 0.3004, 0.1768, 0.4163], ["Sr", "2a", 0, 0, 0], ["Sr", "4e", 0.2569, 0.6732, 0.2482], ["Ag", "4e", 0.001, 0.1169, 0.6171], ["Ag", "4e", 0.4158, 0.532, 0.6162]], "relaxed_in": "r²SCAN", "starting_structure": "a calculated one from the Alexandria database"}, "ground_state": {"method": "r²SCAN", "program": "our DFT code", "energy_above_hull_meV_per_atom": 4, "magnetic_order": "none"}, "notes_on_the_results": {"notes": ["Within 1.5 eV of the Fermi level the density of states, per eV and atom and averaged over about 0.1 eV, is highest (1.65) at +0.85 eV. It stays above half of that from +0.23 to +1.28 eV. Within 1.5 eV of the Fermi level it is lowest (0.050) at the lower end of that range."]}, "run_times": {"this_property": ["Our DFT code, r²SCAN single point with density of states, 2 runs (18 atoms, 100 k-points, 8×8×8 k-mesh for the density of states): 2.0 to 2.7 min each on 16 vCPUs.", "Of these, the runs added for the analysis of the shells (methods run: r²SCAN) used 31 vCPU-minutes.", "Of these, the runs added for the analysis of the Fermi level (methods run: r²SCAN) used 43 vCPU-minutes.", "A calculation may also rest on runs that weren't added for it."]}}